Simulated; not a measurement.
{"material": "amorphous In₈₁Mg₁₉ oxide", "family": "amorphous oxide semiconductors", "design": {"base": "In", "second": "Mg", "second_percent": 19, "third": null, "third_percent": 0, "fourth": null, "fourth_percent": 0}, "nominal_atomic_percent": {"In": 33.68, "Mg": 7.9, "O": 58.42}, "method": "One cell of this glass, which learned potentials quenched from the melt and DFT then relaxed. One cell's values scatter about the glass's. Springs kept the hot anions from pairing. So fast a quench leaves more disorder than a real glass has, and the composition may really crystallise or unmix. VASP then calculated the cells in r²SCAN+rVV10 at one k-point, without spin. A cell counts as relaxed if no force is over 0.15 eV/Å. A learned potential proposes how the ions follow a strain or a field, and directions in which it slides are pinned. That can leave one cell's modulus a fifth too high. The moduli are Voigt's averages, an upper bound. Neighbours are counted within 1.32 times the cation's usual distance to its three nearest anions, and their means are over the cations. The mean bond length averages each kind of bond's median. The formation energy is from the elements' crystals and molecules, whose runs had their own cutoff and k-meshes, with no correction. The electrons' responses are plain r²SCAN's. The spectrum is of independent electrons on a finer mesh, with the empty bands raised by HSE06's shift. Tauc's line is fitted where α is 30,000 to 200,000 per cm, and no gap is given where it ends well below the cells' lowest transitions. The index is at 633 nm, from ε∞ in a finite field, with that spectrum's dispersion.", "check_against_measurements": {"summary": "Against measurements on dense films and bulk glasses of oxides and oxynitrides, this method's mean error, and its root-mean-square error in a change, were: density 1% low and 5% (45 cases); Young's modulus 18% low and 21% (29 cases); index 1% high and 3% (34 cases); dielectric constant κ 3% low and 37% (76 cases); Tauc gap 13% low and 23% (31 cases, and 1 with no value). Over amorphous materials of all sorts, they were 1% high and 2% for 50 bond lengths, and 1% high and 13% for 53 coordination numbers. No formation energy or thermal conductivity was compared.", "properties": {"density": {"bar": "met", "least_change_taken_as_resolved": "12%"}, "Young's modulus": {"bar": "missed, with an error in a change of 21% (23% among films), against a bar of 11% and 64% for predicting no change", "least_change_taken_as_resolved": "26%"}, "refractive index": {"bar": "missed, with an error in a change of 4.1% among films, against a bar of 3.5% and 19% for predicting no change", "least_change_taken_as_resolved": "7%"}, "dielectric constant κ": {"bar": "missed, with an error in a change of 37% (45% among films), against a bar of 15% and 90% for predicting no change", "least_change_taken_as_resolved": "57%"}, "mean bond length": {"bar": "missed, with an error in a change of 2.7% among films, against a bar of 2% and 22% for predicting no change", "least_change_taken_as_resolved": "4%"}, "mean coordination number": {"bar": "missed, with an error in a change of 13% (15% among films), against a bar of 10% and 69% for predicting no change", "least_change_taken_as_resolved": "17%"}}}, "atoms_in_the_cell": {"In": 34, "Mg": 8, "O": 59}, "density_g_per_cm3": 6.426, "youngs_modulus_gpa": 108.582, "mean_coordination": 5.476, "mean_bond_length_angstrom": 2.135, "formation_energy_ev_per_atom": -1.942, "bulk_modulus_gpa": 104.818, "shear_modulus_gpa": 40.902, "failures": [], "structure_from_the_learned_potential": {"cubic_cell_side_angstrom": 10.97, "positions_angstrom": {"In": [[0.856, 4.18, 5.378], [3.547, 10.129, 6.2], [6.293, 3.587, 4.957], [9.307, 0.724, 1.684], [8.41, 8.547, 2.487], [0.23, 7.059, 3.536], [3.12, 6.875, 0.043], [3.512, 10.216, 9.372], [5.649, 5.597, 2.724], [10.876, 6.013, 0.362], [9.37, 0.534, 8.125], [0.705, 10.348, 4.127], [9.575, 3.028, 10.399], [5.634, 7.626, 8.346], [6.453, 1.347, 10.091], [6.316, 0.619, 7.07], [0.849, 9.335, 0.674], [3.657, 1.904, 4.048], [2.782, 5.073, 3.168], [7.581, 6.171, 10.626], [5.78, 7.67, 5.238], [9.214, 1.649, 4.86], [6.258, 10.842, 3.6], [3.869, 3.748, 0.018], [10.352, 6.364, 8.292], [8.627, 5.244, 2.6], [5.568, 9.079, 0.488], [8.74, 5.791, 5.836], [0.666, 8.904, 7.159], [8.729, 9.162, 9.965], [3.237, 8.553, 3.406], [1.279, 1.303, 7.248], [8.684, 9.14, 5.82], [6.616, 4.083, 8.255]], "Mg": [[2.687, 6.335, 6.54], [1.388, 1.654, 10.358], [9.432, 3.502, 7.321], [3.833, 2.952, 7.277], [1.15, 2.049, 2.321], [6.599, 2.364, 1.845], [1.708, 4.309, 8.653], [3.516, 0.629, 1.283]], "O": [[2.454, 2.397, 8.767], [10.586, 4.945, 6.805], [10.836, 1.968, 0.764], [5.035, 1.2, 2.484], [5.552, 2.113, 8.319], [9.412, 7.105, 10.026], [5.754, 1.406, 5.175], [7.061, 8.145, 6.874], [5.979, 5.711, 9.427], [2.078, 10.788, 10.886], [3.826, 8.495, 1.416], [6.912, 8.205, 10.118], [9.851, 7.582, 6.503], [7.038, 5.998, 4.6], [2.98, 5.163, 9.832], [4.88, 0.034, 10.783], [8.238, 3.342, 5.69], [8.96, 4.742, 0.562], [1.33, 7.084, 7.813], [4.278, 7.497, 6.734], [2.608, 2.368, 0.873], [10.94, 10.669, 6.165], [0.002, 4.642, 9.664], [9.994, 5.305, 4.148], [9.741, 9.785, 0.836], [5.759, 3.062, 0.137], [7.595, 10.848, 9.061], [10.853, 1.68, 8.926], [10.607, 1.029, 3.36], [5.32, 4.199, 6.669], [4.689, 9.641, 4.493], [4.03, 5.402, 1.398], [1.733, 6.131, 4.721], [8.315, 5.289, 7.847], [10.772, 2.401, 6.14], [4.212, 8.265, 9.796], [2.429, 4.353, 6.816], [10.179, 9.631, 8.618], [1.187, 7.591, 10.681], [1.266, 8.796, 2.649], [7.906, 1.195, 3.237], [1.239, 5.824, 1.959], [4.352, 6.816, 3.831], [9.734, 7.022, 1.97], [7.258, 9.013, 4.246], [8.027, 1.785, 0.477], [7.034, 9.907, 1.69], [4.492, 3.892, 3.799], [7.094, 6.72, 1.692], [1.81, 3.255, 3.739], [3.09, 1.351, 6.044], [8.266, 0.252, 6.295], [8.303, 2.662, 8.715], [2.129, 10.335, 7.852], [9.952, 8.912, 4.021], [4.952, 10.188, 7.727], [2.038, 9.047, 5.223], [7.028, 3.954, 2.871], [2.358, 0.475, 3.037]]}}, "structure_relaxed_by_dft": {"cubic_cell_side_angstrom": 10.922, "positions_angstrom": {"In": [[0.833, 4.205, 5.418], [3.588, 10.012, 6.158], [6.221, 3.524, 4.889], [9.208, 0.674, 1.662], [8.308, 8.525, 2.505], [0.169, 7.042, 3.675], [3.114, 6.816, 10.778], [3.573, 10.183, 9.325], [5.56, 5.601, 2.555], [10.738, 5.962, 0.523], [9.438, 0.511, 8.05], [0.693, 10.301, 4.121], [9.518, 3.057, 10.401], [5.658, 7.622, 8.225], [6.444, 1.307, 10.028], [6.331, 0.64, 7.018], [0.873, 9.284, 0.64], [3.563, 1.913, 4.004], [2.706, 5.037, 3.155], [7.53, 6.185, 10.616], [5.733, 7.706, 5.044], [9.152, 1.676, 4.806], [6.205, 10.87, 3.54], [3.773, 3.677, 10.814], [10.414, 6.314, 8.36], [8.62, 5.118, 2.853], [5.602, 8.9, 0.518], [8.425, 6.039, 5.953], [0.736, 8.864, 7.193], [8.742, 9.136, 9.943], [3.167, 8.536, 3.299], [1.335, 1.33, 7.193], [8.727, 9.147, 5.803], [6.632, 4.047, 8.265]], "Mg": [[2.765, 6.278, 6.532], [1.358, 1.639, 10.302], [9.407, 3.508, 7.256], [3.889, 2.957, 7.254], [1.106, 2.018, 2.294], [6.529, 2.401, 1.767], [1.607, 4.264, 8.507], [3.5, 0.59, 1.251]], "O": [[2.506, 2.386, 8.747], [0.013, 4.665, 7.267], [10.752, 1.883, 0.751], [4.971, 1.257, 2.446], [5.528, 2.089, 8.262], [9.387, 7.06, 10.053], [5.719, 1.402, 5.143], [7.155, 7.804, 6.68], [5.989, 5.719, 9.336], [2.088, 10.736, 10.799], [3.723, 8.519, 1.307], [6.911, 8.229, 9.924], [9.89, 7.569, 6.578], [7.102, 6.136, 4.312], [3.008, 5.119, 9.593], [4.922, 10.906, 10.745], [8.17, 3.352, 5.64], [8.79, 4.722, 0.71], [1.439, 7.062, 7.841], [4.294, 7.557, 6.602], [2.566, 2.335, 0.873], [10.853, 10.587, 6.204], [0.062, 4.57, 9.892], [9.907, 5.328, 4.491], [9.698, 9.673, 0.893], [5.707, 3.075, 0.05], [7.652, 10.814, 8.973], [10.857, 1.721, 8.84], [10.522, 0.98, 3.337], [5.405, 4.246, 6.633], [4.647, 9.606, 4.372], [3.864, 5.354, 1.315], [1.735, 6.118, 4.765], [8.404, 5.244, 7.833], [10.711, 2.367, 6.062], [4.217, 8.208, 9.668], [2.559, 4.284, 6.693], [10.311, 9.625, 8.745], [1.149, 7.457, 10.736], [1.182, 8.713, 2.632], [7.836, 1.296, 3.192], [0.959, 5.634, 2.191], [4.295, 6.8, 3.723], [9.504, 6.903, 2.148], [7.233, 9.113, 4.267], [7.973, 1.788, 0.457], [7.031, 9.95, 1.658], [4.429, 3.894, 3.759], [6.703, 7.027, 1.484], [1.741, 3.206, 3.746], [3.111, 1.293, 5.995], [8.255, 0.265, 6.249], [8.279, 2.677, 8.688], [2.202, 10.31, 7.802], [9.898, 8.876, 4.044], [5.062, 10.06, 7.648], [2.012, 9.007, 5.193], [6.916, 3.975, 2.826], [2.318, 0.425, 2.993]]}}, "run_times": ["melt and quench on the learned potential PET-MAD-S 1.6, 6 runs (101 atoms): 5,435 to 9,519 s each on 4 vCPUs (Intel Xeon).", "r²SCAN+rVV10 relaxation in VASP, 6 runs (101 atoms): 514 to 3,612 s each on 16 vCPUs (AMD EPYC, Intel Xeon).", "r²SCAN response to a field in VASP, 4 runs (101 atoms): 1,401 to 2,992 s each on 16 vCPUs (AMD EPYC, Intel Xeon).", "r²SCAN+rVV10 force constants in VASP, 4 runs (101 atoms): 605 to 920 s each on 16 vCPUs (AMD EPYC, Intel Xeon).", "r²SCAN+rVV10 elastic constants in VASP, 5 runs (101 atoms): 1,345 to 2,234 s each on 16 vCPUs (AMD EPYC, Intel Xeon).", "HSE06 levels in VASP, 4 runs (101 atoms): 279 to 356 s each on 16 vCPUs (AMD EPYC, Intel Xeon).", "r²SCAN optical spectrum in VASP, 4 runs (101 atoms): 1,271 to 1,775 s each on 16 vCPUs (AMD EPYC, Intel Xeon).", "r²SCAN+rVV10 elastic constants in VASP, with no result: 2,248 s on 16 vCPUs (AMD EPYC)."]}